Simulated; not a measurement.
{"subject": "Segregation of Cl in place of Al to the coincidence interface of Al-terminated θ-CuAl2(001) with O-terminated α-quartz SiO2(0001)", "series": ["Guests in place of Al at the coincidence interface of Al-terminated θ-CuAl2(001) with O-terminated α-quartz SiO2(0001), in which the guest changes", "Cl in place of Al at the interfaces of CuAl2 (θ phase), in which the other material or the faces that meet changes"], "method": "Plane-wave PAW r²SCAN, at a cutoff of 540 eV, with no spin–orbit coupling, zero-point energy or entropy. The periodic cell has 175 sites and one guest for every 1.08 nm² of the interface, 8.5 Å from its images. Its size is fixed, and its second interface, whose atoms are held, is 12.2 Å away across the CuAl2. The learned potential PET-MAD proposed forms at the interface from 102 starts. r²SCAN relaxed 8 of those forms, mostly the likeliest to be lowest. The perfect crystal, in a cell of 96 sites, was searched likewise. Throughout, the perfect crystal included, the guest replaces one Al atom. It may prefer another sort of site, which isn't compared here. A guest beside a vacancy wasn't tried, and a large one may lie lower there. Nor was it tried on the sites of the SiO2 or inside that, where it may lie lower. Relaxations ran to 0.015 eV/Å, looser than the program's default, on 4 k-points with a Gaussian smearing of 0.25 eV. Each energy is a single point on 22 k-points, at a smearing of 0.15 eV, with a search for lower electronic states, extrapolated to no smearing. In those the program solves a few k-points and interpolates to the rest, which isn't its default, and the search's trials take a coarser mesh. The other cells' meshes are about as dense. The other methods are such single points on r²SCAN's lowest structures, scaled to their own volume of CuAl2: PBEsol (510 eV, lengths × 1.0011) and RPBE (510 eV, lengths × 1.0199). Neighbours are an element's atoms up to 1.25 times as far as its nearest. A Bader charge is left out where the program warned that the basins are ill-defined. A segregation energy is a form's energy less that of the guest's lowest form in the perfect crystal, so a negative one means that the interface binds it. Whether the guest would dissolve or precipitate isn't tested.", "known_errors": "In our tests on 6 cases at interfaces, twice the area moved the lowest segregation energy by 0.04 eV on average (8% of the mean size, and at most 0.11 eV), and the change in the work of separation by 0.07 eV on average (8% of the mean size, and at most 0.18 eV). Harder searches on other potentials found a form over 0.05 eV lower, in the bulk or at the interface, in none of 20 random cases, and on the faces in 4 of 20. None of those tests had a compound wire or SiO2. ", "lab_check": "Too few measurements could be compared to pass or fail our segregation energies at interfaces. Against the only one, a loosely measured enthalpy at Al's interface with Al₂O₃, r²SCAN bound the guest too weakly, by 57% of the measured size.", "clean_interface": {"method": "r²SCAN", "surface_cells_of_wire_and_partner": [3, 5], "angle_between_their_shortest_lattice_vectors_deg": 15.0, "wire_strain_percent": 0, "partner_principal_strains_percent": [3.5, -0.4], "wire_thickness_A": 12.2, "partner_thickness_A": 10.4, "wire_atoms_in_a_full_layer": 18, "wire_atoms_added_at_the_interface": 0, "wires_outer_layers": [{"atoms": 18, "spacing_from_the_partners_first_layer_A": 1.9}], "pairs_across_the_interface": {"Al-O": {"shortest_A": 1.76, "within_2.24_A": {"pairs_per_nm2": 16.7, "mean_A": 1.89}}, "Al-Si": {"shortest_A": 2.87}, "Cu-O": {"shortest_A": 3.07}, "Cu-Si": {"shortest_A": 4.09}}, "work_of_separation_J_m2": 5.77, "work_of_adhesion_against_a_perfect_face_J_m2": 5.77, "work_of_parting_one_layer_within_the_wire_J_m2": 2.42, "bonds_that_the_partners_bare_face_formed_A": {"O-O": [1.45, 1.6, 1.61, 1.61]}, "partner": "Every layer of it has distorted, by 0.38 to 1.07 Å.", "found_by": "learned potentials' searches over translations and the number of the wire's formula units, with the lowest forms relaxed in r²SCAN. The orientation and termination were chosen, and the interface was kept sharp."}, "in_the_perfect_crystal": [{"form": "in place of Al", "r²SCAN": {"site_without_the_guest": {"neighbours": "4 Cu at a mean 2.56 Å and 11 Al at a mean 3.04 Å", "Voronoi_volume_A3": 15.6}, "guest_off_that_site_A": 1.29, "guest_to_neighbours_A": {"Al": [2.39, 2.39, 2.42, 2.99], "Cu": [2.83, 2.83, 3.42, 3.42, 3.48, 3.48]}, "guest_Voronoi_volume_A3": 18.1, "largest_move_of_the_host_A": 0.47}}], "at_the_interface": [{"form": "in place of Al, 0.1 Å from the plane, towards the SiO2", "such_places_per_nm2": 0.93, "r²SCAN": {"site_without_the_guest": {"neighbours": "1 O at a mean 2.00 Å, 2 Cu at a mean 2.52 Å and 6 Al at a mean 2.96 Å", "Voronoi_volume_A3": 17.3}, "guest_off_that_site_A": 1.35, "guest_to_neighbours_A": {"Al": [2.27, 2.4], "O": [2.85, 2.91, 3.02, 3.05, 3.4]}, "guest_Voronoi_volume_A3": 21.5, "largest_move_of_the_host_A": 0.74, "guest_Bader_charge_e": -0.9, "segregation_energy_eV": -3.03}}, {"form": "in place of Al, 0.6 Å from the plane", "such_places_per_nm2": 0.93, "r²SCAN": {"site_without_the_guest": {"neighbours": "1 O at a mean 1.89 Å and 2 Cu at a mean 2.38 Å", "Voronoi_volume_A3": 17.2}, "guest_off_that_site_A": 1.14, "guest_to_neighbours_A": {"Al": [2.25], "Cu": [2.34], "O": [2.95, 2.99, 3.05, 3.11, 3.17, 3.29, 3.33]}, "guest_Voronoi_volume_A3": 19.9, "largest_move_of_the_host_A": 0.66, "segregation_energy_eV": -2.47}}, {"form": "off its site, on the plane, with one Al site left empty 1.7 Å away", "such_places_per_nm2": 0.93, "r²SCAN": {"site_without_the_guest": {"neighbours": "1 O at a mean 1.86 Å and 2 Cu at a mean 2.38 Å", "Voronoi_volume_A3": 14.5}, "guest_off_that_site_A": 1.73, "guest_to_neighbours_A": {"Al": [2.19, 2.39], "O": [2.75, 2.83, 2.92, 2.98, 3.1, 3.18]}, "guest_Voronoi_volume_A3": 18.9, "largest_move_of_the_host_A": 0.89, "guest_Bader_charge_e": -0.88, "segregation_energy_eV": -2.35}}, {"form": "off its site, 0.4 Å from the plane, towards the SiO2, with one Al site left empty 2.4 Å away", "such_places_per_nm2": 0.93, "r²SCAN": {"site_without_the_guest": {"neighbours": "2 O at a mean 1.88 Å and 1 Cu at a mean 2.47 Å", "Voronoi_volume_A3": 16.0}, "guest_off_that_site_A": 2.42, "guest_to_neighbours_A": {"Al": [2.19, 2.31], "O": [2.77, 2.79, 2.91, 3.12, 3.18]}, "guest_Voronoi_volume_A3": 21.9, "largest_move_of_the_host_A": 0.62, "guest_Bader_charge_e": -0.88, "segregation_energy_eV": -2.3}}, {"form": "off its site, 0.4 Å from the plane, towards the SiO2, with one Al site (the tightest) left empty 2.4 Å away", "such_places_per_nm2": 0.93, "r²SCAN": {"site_without_the_guest": {"neighbours": "1 O at a mean 1.93 Å, 2 Cu at a mean 2.55 Å and 7 Al at a mean 2.74 Å", "Voronoi_volume_A3": 13.5}, "guest_off_that_site_A": 2.39, "guest_to_neighbours_A": {"Al": [2.24, 2.29], "O": [2.73, 2.84, 2.91, 2.96, 3.12, 3.21, 3.25], "Si": [3.0, 3.58, 3.58, 3.69]}, "guest_Voronoi_volume_A3": 19.2, "largest_move_of_the_host_A": 0.97, "guest_Bader_charge_e": -0.92, "segregation_energy_eV": -2.22}}, {"form": "in place of Al, 0.3 Å from the plane", "such_places_per_nm2": 0.93, "r²SCAN": {"site_without_the_guest": {"neighbours": "1 O at a mean 1.90 Å, 1 Cu at a mean 2.38 Å and 4 Al at a mean 2.74 Å", "Voronoi_volume_A3": 16.5}, "guest_off_that_site_A": 0.96, "guest_to_neighbours_A": {"Al": [2.1], "Cu": [2.6], "O": [2.77, 2.87, 3.08, 3.11, 3.16, 3.27, 3.46]}, "guest_Voronoi_volume_A3": 20.0, "largest_move_of_the_host_A": 0.77, "guest_Bader_charge_e": -0.84, "segregation_energy_eV": -2.18}}, {"form": "in place of Al, 2.3 Å from the plane (the roomiest site)", "such_places_per_nm2": 0.93, "r²SCAN": {"site_without_the_guest": {"neighbours": "4 Cu at a mean 2.59 Å and 8 Al at a mean 3.07 Å", "Voronoi_volume_A3": 17.8}, "guest_off_that_site_A": 1.19, "guest_to_neighbours_A": {"Cu": [2.5, 2.79], "Al": [2.53, 2.82, 2.96, 2.96], "O": [3.18, 3.18]}, "guest_Voronoi_volume_A3": 19.5, "largest_move_of_the_host_A": 0.56, "segregation_energy_eV": -1.03}}], "lowest_form": {"segregation_energy_eV": {"r²SCAN": -3.03, "PBEsol": -2.76, "RPBE": -2.67}, "agreement": "The methods agree on the sign. In r²SCAN, PBEsol and RPBE the interface binds the guest. They span 0.36 eV, or 12% of the largest."}, "cohesion": {"method": "The cell is parted between its two materials by 13 Å of vacuum, with a dipole correction, and relaxed. The change in the work of separation is the guest's energy on the faces less that in its lowest form at the interface (Rice and Wang's measure), so a positive one strengthens it and a negative one embrittles it. This is ideal brittle parting, with no plasticity, and it matters only as far as the guest gathers there. r²SCAN relaxed 5 of the potential's forms on the faces. The two materials stay joined at the cell's second interface.", "lab_check": "This sort missed its lab check, of the sign of a guest's effect on adhesion. With the guest in the lowest form that counted on either face, r²SCAN (in some cases r²SCAN+rVV10) had the right sign in 12 of 13 cases where it lowers a measured adhesion, and in 6 of 11 where it raises one (3 of 11 before we found values on oxides' faces unsound, and stopped counting them). With the guest kept on the wire's face those were 9 of 13 and 9 of 11. Most of the measurements are loose, and a bare face can be far more reactive than a real one.", "doubts": ["The bare oxygen-rich face is far more reactive than a real one, and the lowest way of pairing its oxygens wasn't searched for.", "Some of these results are doubtful; see the notes after them."], "with_the_guest_on_the_face_of_the_wire": {"form": "2.0 Å beyond the outermost plane of the face of CuAl2, with one Al site left empty 2.9 Å away", "r²SCAN": {"site_without_the_guest": {"neighbours": "2 Cu at a mean 2.48 Å and 6 Al at a mean 2.94 Å"}, "guest_off_that_site_A": 2.87, "guest_to_neighbours_A": {"Al": [2.14]}, "largest_move_of_the_host_A": 0.52, "guest_Bader_charge_e": -0.86, "change_in_work_function_eV": 0.39, "segregation_energy_eV": -3.32}}, "with_the_guest_on_the_face_of_the_other_material": "No value is given. That parting may be the easier one.", "notes_on_the_results": {"doubts": ["In r²SCAN, PBEsol and RPBE, on the faces, the cell without the guest is magnetic, and the guest can change its moments.", "The clean CuAl2 parts more easily within itself, so this isn't where the joint would break, and its own atoms may also gain by staying on the other face.", "So its faces are metastable, and the value of a guest that disturbs them is unsure by up to about 2.6 eV."]}}, "structure": {"about": "The lowest form at the interface, relaxed in r²SCAN, in Å, from the guest outwards. The interface is normal to z.", "cell": [[6.001, 6.001, 0.0], [-12.001, 6.001, 0.0], [0.117, 0.661, 22.618]], "atoms": "Cl 0.00 0.00 0.00; Al -0.15 -2.18 -0.62; Al 1.82 1.15 -1.06; O 1.40 -2.46 0.35; O -1.99 0.89 1.93; O 2.09 -0.56 2.11; O -0.88 2.89 0.44; O 2.17 2.63 0.07; Si -2.11 2.37 1.30; Cu -2.63 -0.61 -2.20; Si 2.52 -2.00 1.48; Cu 0.56 2.37 -2.62; O -1.25 -3.38 0.30; Si -2.32 -0.45 2.76; O -2.71 -1.67 1.75; Al -1.01 3.34 -1.25; O -0.99 -0.96 3.54; Al -0.64 -1.60 -3.48; Al 1.36 0.32 -3.68; Al -1.53 1.36 -3.43; O -3.34 2.36 0.17; Cu 3.44 -0.35 -2.20; Al -4.00 0.77 -0.56; Si 2.59 0.55 3.19; Al 2.27 -3.41 -1.03; Cu 0.36 -3.62 -2.45; O 3.30 1.74 2.34; O 3.90 -2.09 0.70; O 1.40 1.19 4.09; Si 3.36 2.84 1.17; O 2.55 -3.07 2.68; O -4.74 0.34 1.01; O -2.41 3.41 2.50; Al -4.39 -1.97 -1.18; Al 2.40 -2.53 -3.53; Si -0.47 -2.09 4.58; O 0.23 -3.32 3.81; O -0.31 3.19 4.06; O -3.49 -0.15 3.82; Al 4.87 -1.77 -0.72; Al 5.05 1.09 -0.91; Cu -2.58 -0.57 -4.70; Cu 0.42 2.41 -4.90; O 3.67 -0.18 4.12; Si 1.55 -4.12 3.35; Al -3.98 3.74 -0.88; Si 0.63 2.30 5.00; Si -1.39 4.22 3.47; O 5.66 -0.22 0.24; Al -4.53 0.50 -3.40; Al -3.50 -2.61 -3.69; O 0.58 -1.34 5.56; Cu 3.43 -0.57 -4.71; Al -0.39 4.51 -3.79; Al -0.52 0.30 -5.88; Al 4.41 1.48 -3.68; Cu 0.44 -3.57 -4.82; Al -3.61 3.30 -3.61; Cu -2.46 5.05 -2.38; O -1.72 -2.77 5.34; O -0.37 1.60 6.08; Al 1.37 -1.55 -5.99; O -3.89 5.09 0.44; Si -4.14 0.95 4.82; Si -6.22 0.45 1.57; Al 3.13 -5.65 -0.43; Cu -5.69 2.46 -2.05; Al -6.39 0.00 -1.41; O -4.70 2.23 4.00; Al 5.44 -1.49 -3.46; Al 2.48 1.50 -5.99; Al -1.59 -2.59 -5.99; O -3.00 1.49 5.82; Si 4.26 -1.34 5.09; O 1.70 3.25 5.76; O 3.07 -2.13 5.86; Si 6.82 -0.52 1.37; Al -3.57 1.42 -5.86; Al -1.65 3.32 -5.96; O 2.29 -4.86 4.57; Si 1.75 -1.59 6.65; O 5.04 -2.49 4.29; O -2.30 4.89 4.60; O -6.55 -0.67 2.67; Al 4.29 -4.63 -3.42; O 6.56 -1.78 2.31; O -6.58 1.87 2.24; O -7.23 0.26 0.29; Si -1.79 1.92 6.78; Si -5.91 2.96 3.21; O 7.10 0.79 2.23; Si -2.85 -2.66 6.48; Cu -2.60 -0.61 -7.13; Cu -2.60 5.35 -4.78; Cu 0.45 2.42 -7.25; Cu -5.67 2.40 -4.59; O 2.26 -0.25 7.35; Al 4.29 -2.67 -5.81; Al -4.62 -1.51 -6.00; O -5.32 0.17 5.61; O -2.54 -1.25 7.23; Al 2.45 -4.59 -5.97; Cu 3.37 -0.56 -7.16; O 5.29 -0.54 6.03; Cu 0.43 -3.56 -7.21; Al 5.46 0.38 -5.95; O 1.13 -2.63 7.70; Al 7.48 0.36 -3.48; O -1.91 3.45 7.26; Al -1.47 1.27 -8.13; Al 1.32 0.40 -8.34; O 3.27 2.15 7.53; O -1.88 1.09 8.22; Si -2.97 6.05 5.50; Al -0.70 -1.64 -8.60; Si 2.50 0.98 8.36; Al -6.60 0.36 -5.93; Si -2.31 -0.47 8.63; O 1.07 1.44 8.86; Al 2.38 -2.50 -8.46; Cu -5.60 2.37 -7.02; Al -0.54 4.45 -8.17; Si -6.28 0.52 6.88; Al -3.51 3.21 -8.07; Al 4.34 1.55 -8.19; Cu -2.65 5.41 -7.29; Al -3.66 -2.53 -8.38; O -5.57 1.82 7.51; Al 7.32 -1.53 -5.91; Al -4.59 0.39 -8.36; O -0.91 -0.64 9.48; Si 0.79 -3.81 8.75; Si 6.46 -0.50 7.14; Si -1.42 4.28 8.57; Al -0.39 1.29 9.73; Al 5.34 -1.66 -8.11; Cu -2.66 -0.54 -9.70; O -7.80 0.76 6.36; O -0.74 3.22 9.63; O 6.37 0.89 7.92; O 3.53 0.63 9.56; O 7.91 -0.63 6.44; O -6.33 -0.66 8.00; O -3.56 -0.69 9.57; Cu 3.46 -0.26 -9.64; O -0.50 -3.37 9.70; Al 4.28 -4.44 -8.22; O 6.19 -1.67 8.19; Cu 0.39 -3.70 -9.71; Cu -0.47 0.51 -10.38; O 2.04 -3.98 9.74; Al -2.63 1.95 -10.22; Al 1.34 -1.13 -10.64; Si -5.66 2.83 8.77; Cu 1.72 1.67 -10.59; Cu -2.21 -3.17 -10.21; O -2.62 5.05 9.34; Al -0.50 -1.82 10.80; O -4.34 2.89 9.72; Al 7.27 0.35 -8.30; Cu -2.34 4.39 -10.05; Cu -5.63 2.39 -9.49; O 5.07 -3.61 9.65; Al -0.39 2.93 -11.19; Cu 3.66 -0.99 10.98; Al 4.34 1.61 10.81; Al 2.26 -2.97 11.21; Al -3.90 -1.13 11.25; Cu -4.44 0.81 -11.09; Al -3.72 4.34 10.63; Al 5.78 -1.26 -10.63; Al -6.35 -0.34 -10.45; Al 4.77 -3.76 -11.26; Cu 7.80 -0.03 -10.64; Cu -8.11 0.71 10.58"}, "run_times": ["relaxations with the learned potential PET-MAD, which propose the guest's sites, 3 runs (96 to 175 atoms): 79 to 988 s each on 16 vCPUs (AMD EPYC, Intel Xeon).", "r²SCAN relaxation, 26 runs (96 to 175 atoms): 90 to 974 s each on 8 vCPUs (AMD EPYC, Intel Xeon).", "r²SCAN single point, with a search for lower electronic states, in the DFT code, 2 runs (96 atoms): 303 to 2,280 s each on 8 vCPUs (AMD EPYC, Intel Xeon).", "PBEsol stresses of the perfect crystal, for its lattice, in the DFT code (6 atoms): 51 s on 16 vCPUs (AMD EPYC).", "PBEsol single point, with a search for lower electronic states, in the DFT code, 2 runs (96 atoms): 140 to 260 s each on 8 vCPUs (AMD EPYC, Intel Xeon).", "RPBE stresses of the perfect crystal, for its lattice, in the DFT code (6 atoms): 49 s on 16 vCPUs (AMD EPYC).", "RPBE single point, with a search for lower electronic states, in the DFT code, 2 runs (96 atoms): 136 to 402 s each on 8 vCPUs (AMD EPYC, Intel Xeon).", "r²SCAN single point, with a search for lower electronic states, in the DFT code, 6 runs (175 atoms): 40 to 120 s each on one H100.", "r²SCAN single point, with a search for lower electronic states, in the DFT code, 6 runs (175 atoms): 456 to 2,445 s each on 16 vCPUs (AMD EPYC, Intel Xeon).", "PBEsol single point, with a search for lower electronic states, in the DFT code, 3 runs (175 atoms): 29 to 59 s each on one H100.", "PBEsol single point, with a search for lower electronic states, in the DFT code, 2 runs (175 atoms): 20 to 58 s each on one H200.", "RPBE single point, with a search for lower electronic states, in the DFT code, 4 runs (175 atoms): 25 to 71 s each on one H100.", "r²SCAN relaxation (175 atoms): 36 s on one H200.", "r²SCAN relaxation, 5 runs (175 atoms): 35 to 51 s each on one H100.", "r²SCAN relaxation, 2 runs (175 atoms): 1,253 to 1,306 s each on 16 vCPUs (AMD EPYC, Intel Xeon).", "RPBE single point, with a search for lower electronic states, in the DFT code (175 atoms): 57 s on one H200."]}